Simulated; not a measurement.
{"formula": "RbMgPuCl6", "space_group": "P-31c", "property": "refractive index and optical absorption", "method": {"name": "r²SCAN+rVV10 by independent particles, moved to HSE06's gap, without excitons, local fields, phonons or spin–orbit coupling", "program": "dft", "known_error": "We have no test on magnets, and in our tests on 54 other crystals with direct gaps over 1.2 eV, it missed the refractive index measured below the gap by 3% on average."}, "notes": ["Spin–orbit coupling, which is left out, splits a partly filled f shell, and may change the gap and this spectrum markedly.", "The onsets share the error of HSE06's gap. We have no test on such magnets, and in our tests on four magnetic dioxides of actinides HSE06 missed the measured gap by 0.3 eV on average.", "The remaining notes are on the crystal's structure and ground state.", "A partly filled 5f shell has several states in r²SCAN, and a calculation can end in one that is up to 0.1 eV per atom above the lowest, with another gap and another ranking of the magnetic orders.", "r²SCAN puts the filled 5f levels of plutonium too high and the empty ones too low, so the real gap may be much wider than r²SCAN's, as it was by 1.5 to 2 eV in our tests of three dioxides.", "With spin–orbit coupling a gap in r²SCAN+rVV10 is usually too narrow, so it needn't be nearer the real one than the gap without.", "r²SCAN+rVV10 can choose the wrong magnetic order, or give one to a crystal that really has none."], "caution": "Some of these results are doubtful; see the notes after them.", "values": {"refractive_index_at_long_wavelengths": 1.6, "electronic_permittivity": 2.55, "refractive_index_at_589_nm": 1.61, "refractive_index_at_589_nm_by_polarisation": {"across c": 1.62, "along c": 1.59}, "birefringence_at_long_wavelengths": 0.028, "birefringence_at_589_nm": 0.031, "abbe_number": 55, "onset_of_direct_absorption_at_1_per_μm_eV": 5.96, "onset_above_band_gap_eV": 2.34, "onset_of_direct_absorption_at_10_per_μm_eV": 6.33, "direct_absorption_at_589_nm_per_μm": 0, "efficiency_of_an_ideal_solar_cell_0.5_μm_thick_by_direct_absorption_percent": 0.1}, "structure": {"cell": {"a": 6.862, "c": 13.774}, "sites": [["Rb", "2b", 0, 0, 0], ["Mg", "2c", "1/3", "2/3", 0.25], ["Pu", "2d", "2/3", "1/3", 0.25], ["Cl", "12i", 0.0238, 0.3839, 0.1435]], "relaxed_in": "r²SCAN+rVV10", "starting_structure": "a calculated one from the Alexandria database"}, "ground_state": {"method": "r²SCAN+rVV10", "program": "dft", "energy_above_hull_meV_per_atom": 52, "magnetic_order": "ferromagnetic", "kind_of_order_is_decided_in_this_method": false}, "notes_on_the_results": {"notes": ["Every transition is moved up by 2.57 eV, which makes the least direct gap 3.67 eV, as in HSE06. The band gap in HSE06 is 3.62 eV, and without phonons nothing is absorbed between the two.", "The transition across r²SCAN+rVV10's least direct gap, at M, is forbidden or nearly so: its Kane energy 2|p|²/m is under 0.01 eV. No transition at that point up to 3.0 eV higher has a mean Kane energy of 1 eV.", "Direct absorption that is under 1 per μm, but can still matter in a thick piece, begins at the least direct gap of 3.67 eV.", "Some polarisation reaches 1 per μm at 4.01 eV, but from 4.06 to 5.94 eV none does, and only at 5.98 eV do they all. By axis, it is first reached at 5.97 eV across c and 5.95 eV along c. In between, the strongest absorption falls back to 0.00 per μm, at 4.84 eV.", "Up to 11 eV, the mean ε₂, smoothed by 0.1 eV, has peaks of 1.0 at 6.5 eV, 0.70 at 8.3 eV, 2.1 at 9.5 eV and 2.3 at 10.5 eV.", "The shift exceeds the gap that it corrects, so the strength of the absorption near the edge is uncertain. Where that absorption is strong, the index is uncertain too, even at long wavelengths. In a magnet one shift for all transitions is crude, and those within an ion's own shell, which colour many such crystals, are missing. Its magnetic order, with its orbitals, has less symmetry than the given structure, and so adds to any difference between polarisations. Domains, or warmth, would average that part out. With Pu, spin–orbit coupling could lower the edge by anything from almost nothing to about 1.2 eV, and no value from this spectrum is corrected for that. If p, d or f levels of Pu form a band edge, spin–orbit coupling mixes them, which can brighten a weak or forbidden transition, though not one that parity forbids, and can shrink the spread between polarisations. r²SCAN+rVV10 misplaces the f levels of Pu, so the transitions from or to them are unreliable.", "A weaker band lies below the main absorption, and the onset at 1 per μm may be either's.", "The remaining notes are on the crystal's structure and ground state.", "The ground state's moments on plutonium are the spins alone, without the orbital moments that spin–orbit coupling brings. The real moments on plutonium, and their order, may be quite different, or they may vanish.", "The magnetic order is undecided, since the lowest states are too close to rank with confidence.", "A distortion to a lower symmetry shifts atoms by up to 0.02 Å, which is averaged out in the structure that is given."]}, "run_times": {"this_property": ["HSE06 single point with band energies, 2 runs (18 atoms, 18 k-points, bands at 4 k-points, spin-polarised): 6.2 to 8.2 min each on 32 vCPUs (Intel Xeon).", "PBEsol+U single point, 2 runs (18 atoms, 9 k-points, spin-polarised): 28 to 36 s each on 4 vCPUs (Intel Xeon).", "PBEsol+U search for the lowest filling of the orbitals (18 atoms, 9 k-points, spin-polarised, light settings): 3.7 min on 4 vCPUs (Intel Xeon).", "r²SCAN+rVV10 single point with independent-particle optics, 2 runs (18 atoms, 75 k-points, spin-polarised): 2.6 min (1 k-point for the optics, 53 empty bands) and 17 min (122 empty bands, k·p interpolation between the k-points) on 16 vCPUs (Intel Xeon).", "Together these used 13 vCPU-hours."]}}